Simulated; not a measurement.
{"formula": "Sr4LaAg5", "space_group": "P4/mmm", "property": "relaxed structure and formation energy", "method": {"name": "r²SCAN", "program": "dft", "known_error": "On alloys and other crystals with few anions or none in our tests, it missed measured formation enthalpies by 0.05 eV per atom and volumes by 1.5% on average. Its competing phases and elements may have used any of our builds. Put on one zero, their energies agreed within 0.13 meV per atom in nine of ten, but about one magnetic run in fifty ended in another state."}, "notes": ["A learned potential took the relaxation's first steps, and DFT finished it. No distortion of lower symmetry was looked for, except any that an order of spins or orbitals brings, so the crystal may be unstable against one.", "The hull is built from a list of measured and predicted phases of these elements, in the same method. Most of those were relaxed by a learned potential and then loosely by DFT, which in a few left the potential's cell as it was.", "In our tests the cohesive energies of 22 transition metals missed by 0.4 eV per atom on average, and a compound carries its elements' errors in proportion.", "The states at the Fermi level are averaged over about 0.1 eV.", "A label such as Sr1 counts that element's sites, in the structure's order.", "The formation energy is relative to fcc Sr (ferromagnetic in r²SCAN, unlike the real metal; the moments lower that metal by about 8 meV per Sr atom), double hcp La and fcc Ag.", "Our list of phases has no other structure of this formula, so none was compared."], "structure": {"cell": {"a": 3.881, "c": 19.426}, "sites": [["Sr", "2g", 0, 0, 0.1979], ["Sr", "2g", 0, 0, 0.3998], ["La", "1a", 0, 0, 0], ["Ag", "1d", 0.5, 0.5, 0.5], ["Ag", "2h", 0.5, 0.5, 0.0892], ["Ag", "2h", 0.5, 0.5, 0.3005]], "relaxed_in": "r²SCAN", "before_relaxation": {"source": "a calculated one from the Alexandria database", "space_group": "P4/mmm", "cell": {"a": 3.92, "c": 19.496}, "sites": [["Sr", "2g", 0, 0, 0.1977], ["Sr", "2g", 0, 0, 0.4001], ["La", "1a", 0, 0, 0], ["Ag", "1d", 0.5, 0.5, 0.5], ["Ag", "2h", 0.5, 0.5, 0.089], ["Ag", "2h", 0.5, 0.5, 0.3002]]}}, "values": {"formation_energy_eV_per_atom": -0.238, "energy_above_hull_meV_per_atom": 47, "cohesive_energy_eV_per_atom": 2.78, "band_gap_eV": 0.0, "states_at_fermi_level_per_eV_per_atom": 0.88, "unenhanced_sommerfeld_coefficient_mJ_per_K2_per_mol_of_atoms": 2.07, "density_g_per_cm3": 5.84, "volume_Å3_per_atom": 29.27, "magnetic_order": "none", "dimensions_of_bonding": 3, "is_polar": false, "nearest_neighbours_Å": {"La–Ag": 3.25, "Sr–Ag": 3.35}, "neighbours": {"Sr1": "8 Ag (4 at 3.39 and 4 at 3.46 Å), 1 La at 3.84 Å and 5 Sr (4 at 3.88 and 1 at 3.92 Å)", "Sr2": "8 Ag (4 at 3.35 and 4 at 3.36 Å) and 6 Sr (4 at 3.88, 1 at 3.89 and 1 at 3.92 Å)", "La": "8 Ag at 3.25 Å, 2 Sr at 3.84 Å and 4 La at 3.88 Å", "Ag1": "8 Sr at 3.36 Å [cube]", "Ag2": "4 La at 3.25 Å, 4 Sr at 3.46 Å and 1 Ag at 3.47 Å", "Ag3": "8 Sr (4 at 3.35 and 4 at 3.39 Å)"}, "lowest_mixture_of_other_formulas": [{"formula": "SrAg", "space_group": "Pnma", "share_of_atoms": 0.8, "formation_energy_eV_per_atom": -0.29, "structure_is_from": "the Materials Project"}, {"formula": "LaAg", "space_group": "Pnma", "share_of_atoms": 0.2, "formation_energy_eV_per_atom": -0.268, "structure_is_by_analogy": true}], "energy_above_that_mixture_meV_per_atom": 47}, "notes_on_the_results": {"notes": ["No lower state came from starting with parallel spins. The first, coarse run had moments, which died in the relaxation."]}, "run_times": {"relaxation_and_ground_state": ["The learned potential PET-MAD, first guess at the structure, which DFT may not use (10 atoms): 9 s on 4 vCPUs (Intel Xeon).", "r²SCAN single point, 5 runs (10 atoms): from 11 s (128 k-points, light settings) to 24 s (36 k-points, spin-polarised) on 4 vCPUs (AMD EPYC), summing to 1.7 min.", "r²SCAN relaxation, 2 runs (10 atoms, 4 steps): 15 s (324 k-points) and 18 s (128 k-points, spin-polarised) on 16 vCPUs (AMD EPYC).", "r²SCAN single point with band energies (10 atoms, 144 k-points, bands at 111 k-points): 14 s on 16 vCPUs (AMD EPYC).", "Together these used 20 vCPU-minutes."]}}